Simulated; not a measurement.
{"formula": "Mg2Ir5GaB2", "space_group": "P4/mbm", "property": "pair of antisites", "of": {"defect": "Ga and Mg on each other's sites", "charge": 0}, "method": {"name": "r²SCAN supercell, relaxed in a fixed cell", "program": "dft", "known_error": "It wasn't checked against measurement; in our tests larger cells changed it by up to 0.52 eV, and may change it by more where the two atoms aren't neighbours or leave their sites."}, "notes": ["Two nearby atoms of unlike elements, from among B, Ga, Ir and Mg, were exchanged in a supercell of 80 atoms that repeats every 11.1 Å, and all atoms were relaxed in the fixed cell.", "An element's sites are numbered in the order in which the structure lists them.", "The values leave out spin–orbit coupling."], "values": {"energy_to_exchange_two_nearby_atoms_eV": 1.79}, "structure": {"cell": {"a": 9.399, "c": 2.926}, "sites": [["Mg", "4g", 0.1762, 0.6762, 0], ["Ir", "2c", 0, 0.5, 0.5], ["Ir", "8j", 0.0717, 0.2147, 0.5], ["Ga", "2a", 0, 0, 0], ["B", "4g", 0.3742, 0.8742, 0]], "relaxed_in": "r²SCAN", "starting_structure": "a calculated one from the Materials Project"}, "ground_state": {"method": "r²SCAN", "program": "dft", "energy_above_hull_meV_per_atom": 0, "magnetic_order": "none"}, "notes_on_the_results": {"notes": ["The cheapest pair that stays exchanged is Ga–Mg (3.46 Å), whose exchange takes 1.79 eV.", "The mean distance to the atoms that were nearest to each site goes from 2.58 to 2.62 Å with Mg on Ga's site (8 Ir) and from 2.85 to 2.85 Å with Ga on Mg's site (2 Mg, 10 Ir and 3 B, which end at 2.63 to 3.16 Å). Those atoms are each site's nearest before the swap, and needn't be so afterwards.", "A learned potential (PET-OMat) gave DFT its first guesses, and found no other low minimum by pushing the atoms around this pair, leaving aside any in which it goes back. Also relaxed: B–Ir2 (4.53 Å), 5.31 eV higher; B–Mg (2.63 Å), 5.38 eV higher. Part of that comparison is only on the relaxation's coarser k-points. B–Ir2 (2.16 Å), B–Ir1 (2.22 Å), B–Ir2 (4.67 Å) and B–Ir1 (4.70 Å) don't count, since on relaxing one of the two atoms goes back to its own site, or to another site of its element, or a like atom takes the site that it left. Further pairs were relaxed only with that potential, which puts Ga–Ir2 (2.58 Å), Ir2–Mg (2.81 Å), Ir2–Mg (2.94 Å) and 6 more higher, though it can misrank them."]}, "run_times": {"this_property": ["The learned potential PET-OMat, relaxations of a supercell with an antisite pair, 2 runs (80 atoms): 63 s (11 defect positions) and 85 s (5 defect positions) on 16 vCPUs.", "r²SCAN relaxation in a fixed cell, 9 runs (80 atoms, 3×3×3 k-mesh): from 79 s (4 steps) to 5.5 min (17 steps) on 16 vCPUs (AMD EPYC), summing to 21 min.", "r²SCAN single point, 17 runs: from 16 s (20 atoms, 576 k-points) to 5.5 min (80 atoms, 144 k-points) on 16 vCPUs, summing to 45 min.", "r²SCAN single point (20 atoms, 108 k-points): 14 s on 4 vCPUs (AMD EPYC).", "Together these used 18 vCPU-hours.", "Its runs, timed or not, include those on the perfect crystal."]}}